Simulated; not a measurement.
{"formula": "Rb2UO4", "space_group": "I4/mmm", "property": "band gap", "method": {"name": "HSE06, without phonons or spin–orbit coupling, but for the values that name the coupling", "program": "dft", "known_error": "In our three tests on gaps that end in an empty f level, HSE06 without spin–orbit coupling lay 0 to 1.1 eV above the measured optical gap."}, "notes": ["The change that spin–orbit coupling makes to the gap is from HSE06 made self-consistent with it.", "Coordinates of k are in the reciprocal axes of the conventional cell."], "caution": "The crystal's structure or ground state is in some doubt; see the notes after the results.", "structure": {"cell": {"a": 4.363, "c": 13.939}, "sites": [["Rb", "4e", 0, 0, 0.3468], ["U", "2a", 0, 0, 0], ["O", "4c", 0, 0.5, 0], ["O", "4e", 0, 0, 0.1384]], "relaxed_in": "r²SCAN", "starting_structure": "a calculated one from the Materials Project"}, "values": {"band_gap_eV": 3.8, "gap_type": "indirect", "valence_top_at": "zone-boundary point k = (0, 0, 1)", "conduction_bottom_at": "zone-boundary point k = (0.5, 0.5, 0.5)", "least_direct_gap_eV": 3.96, "least_direct_gap_at": "zone-boundary point k = (0, 0, 1)", "band_gap_with_spin_orbit_eV": 3.11, "least_direct_gap_with_spin_orbit_eV": 3.57}, "ground_state": {"method": "r²SCAN", "program": "dft", "energy_above_hull_meV_per_atom": 0, "band_gap_eV": 2.16, "band_gap_with_spin_orbit_eV": 1.61, "magnetic_order": "none"}, "notes_on_the_results": {"notes": ["The remaining notes are on the crystal's structure and ground state.", "Learned potentials relaxed some other structures of this formula and put them higher, and DFT didn't calculate them, so one may still be lower."]}, "run_times": {"this_property": ["HSE06 single point with band energies, 2 runs (7 atoms): 76 s (32 k-points, bands at 1 k-point) and 4.8 min (64 k-points, bands at 2 k-points) on 16 vCPUs.", "HSE06+SOC single point with band energies (7 atoms, 32 k-points, bands at 1 k-point): 6.1 min on 16 vCPUs (AMD EPYC).", "Together these used 3.2 vCPU-hours."]}}